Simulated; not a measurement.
{"series": "ZrO2 with 2 X on cation sites, in a cell of 32 formula units, with the dopants filling adjacent cation planes in turn, normal to the polar phase's c axis, stress-free", "what_changes": "the element X", "about": "These values are gathered from the members' own records, and the series may have further members that aren't given here. A pair of members is compared in the methods that have both. The methods disagree on it if two put it in opposite orders, each by more than any stated margin, and it's otherwise too close to tell if one is within that margin. Signs are counted likewise. A percentage is null where the mean size is within the margin. Agreement between methods doesn't show that they're right.", "quantities": [{"quantity": "the monoclinic (P2₁/c) phase's energy over the polar phase's, in meV per formula unit"}, {"quantity": "the tetragonal (P4₂/nmc) phase's energy over the polar phase's, in meV per formula unit"}, {"quantity": "the polar phase's gap, in eV", "methods_and_checks": ["DFT, from structures that the learned potential PET-MAD proposed. Each semilocal functional has its own relaxations, and any other method is a single point on those of r²SCAN+rVV10. The gap counts a defect's level. The nearest checks against measurements follow. The HSE06 gap, against a film of Hf0.5Zr0.5O2: 6% too high on 1 value (mark 10%). This met our marks."], "agreement": {"margin": 0.03, "all methods": {"on_each_pair's_order": {"agree": 3, "disagree": 0}}}}, {"quantity": "the barrier to uniform reversal by the tetragonal structure, in meV per formula unit"}, {"quantity": "the barrier to uniform reversal across the cation planes, in meV per formula unit"}, {"quantity": "the barrier on the lowest free path found, in meV per formula unit"}, {"quantity": "the polarisation that reverses by the tetragonal structure, in μC/cm²", "methods_and_checks": ["DFT, from structures that the learned potential PET-MAD proposed. Each semilocal functional has its own relaxations, and any other method is a single point on those of r²SCAN+rVV10. The nearest checks against measurements follow, for r²SCAN+rVV10. The polarisation by the tetragonal route, against spontaneous ones inferred from Y-doped HfO2 films: 12% off on 3 values (mark 20%). This met our marks. That polarisation, against √3 times the remanent one of (111) HfO2 films with Ce, Y or Zr: 2.1 times as large on 5 values (mark 20%); the changes are 46% off; 2 of 2 go the right way. This missed our marks. A remanent value counts only the part of a film that is polar and switches."], "agreement": {"margin": 0.3, "all methods": {"on_each_pair's_order": {"agree": 3, "disagree": 0}}}}, {"quantity": "the polarisation that reverses across the cation planes, in μC/cm²", "methods_and_checks": ["DFT, from structures that the learned potential PET-MAD proposed. Each semilocal functional has its own relaxations, and any other method is a single point on those of r²SCAN+rVV10. The nearest checks against measurements follow, for r²SCAN+rVV10. The polarisation by the tetragonal route, against spontaneous ones inferred from Y-doped HfO2 films: 12% off on 3 values (mark 20%). This met our marks. That polarisation, against √3 times the remanent one of (111) HfO2 films with Ce, Y or Zr: 2.1 times as large on 5 values (mark 20%); the changes are 46% off; 2 of 2 go the right way. This missed our marks. A remanent value counts only the part of a film that is polar and switches."], "agreement": {"margin": 0.3, "all methods": {"on_each_pair's_order": {"agree": 3, "disagree": 0}}}}]}